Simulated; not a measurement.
{"formula": "MgFeO3", "space_group": "R-3", "property": "electric field gradients and quadrupole couplings", "method": {"name": "r²SCAN+U (U = 2.5 eV on Fe)", "program": "dft", "known_error": "In our tests on 74 crystals, none a known magnet or with a U, 83 quadrupole couplings lay typically 10% from the measured ones, but small ones can be far off, and in four salts with nearly degenerate d orbitals Fe's Mössbauer splittings were mostly 1.6 to 3 times too large."}, "notes": ["The gradients are for atoms at rest. Vzz is the tensor's principal value of largest size. A coupling is the size of eQVzz/h, for the isotope's tabulated quadrupole moment Q (Stone, IAEA, INDC(NDS)-0833, 2021).", "The remaining notes are on the crystal's structure and ground state.", "In our tests on oxides, the gap in r²SCAN with a U missed measured ones by 0.5 eV on average, and was about as often too wide as too narrow.", "r²SCAN+U can choose the wrong magnetic order, or give one to a crystal that really has none."], "caution": "The crystal's structure or ground state is in some doubt; see the notes after the results.", "values": {"sites": {"Mg": {"Vzz_1e21_V_per_m2": 0.7, "asymmetry": 0.0, "Vzz_axis": "along c", "isotope": "25Mg", "quadrupole_coupling_size_MHz": 3.37, "highest_NQR_line_MHz": 1.01}, "Fe": {"Vzz_1e21_V_per_m2": 3.14, "asymmetry": 0.0}, "O": {"Vzz_1e21_V_per_m2": 9.5, "asymmetry": 0.43, "isotope": "17O", "quadrupole_coupling_size_MHz": 5.88, "highest_NQR_line_MHz": 1.71}}}, "structure": {"cell": {"a": 5.021, "c": 13.714}, "sites": [["Mg", "6c", 0, 0, 0.142], ["Fe", "6c", 0, 0, 0.3482], ["O", "18f", 0.0202, 0.3753, 0.921]], "relaxed_in": "r²SCAN+U (U = 2.5 eV on Fe)", "starting_structure": "a calculated one from the Open Quantum Materials Database"}, "ground_state": {"method": "r²SCAN+U", "program": "dft", "energy_above_hull_meV_per_atom": 105, "magnetic_order": "antiferromagnetic"}, "notes_on_the_results": {"notes": ["The gradients are those of the magnetic state, whose order, uneven filling of the orbitals or slight distortion can give a site a gradient or an asymmetry that the structure's symmetry forbids. Where it makes a site's atoms differ, the largest is given. Vzz runs from +0.26 to +0.70 at Mg and from +0.52 to +3.14 at Fe. An NQR line leaves out the hyperfine field of that order, which would split it.", "The remaining notes are on the crystal's structure and ground state.", "Another structure of this formula, one from the Materials Project in space group P-1, lies 10 meV per atom below the crystal.", "In its magnetic order, a distortion shifts atoms by up to 0.07 Å, which is averaged out in the structure that is given."]}, "run_times": {"this_property": ["r²SCAN+U single point with electric field gradients (40 atoms, 256 k-points, spin-polarised): 69 s on 16 vCPUs (AMD EPYC)."]}}